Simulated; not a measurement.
{"formula": "NaLuS2", "space_group": "R-3m", "property": "relaxed structure and ground state", "method": {"name": "optB86b-vdW", "program": "VASP 6.6.1", "in_general": "The crystal is relaxed with density functional theory in VASP, a plane-wave PAW code, using optB86b-vdW, a nonlocal van der Waals functional, with spin. DFT starts from a learned potential's guess (PET-MAD or PET-OMat) where that lies near the starting structure, and from the starting structure too where the guess goes far. A few collinear magnetic orders are tried wherever a moment survives, and the relaxation keeps the starting symmetry unless such an order lowers it. All this is at 0 K, for perfectly ordered crystals, without zero-point energy, spin–orbit coupling or a Hubbard U. VASP gives the energies, forces and stresses, and our own optimiser moves the atoms and the cell, with the stress corrected for the finite cutoff."}, "values": {"volume_Å3_per_atom": 21.39, "density_g_per_cm3": 5.09, "formation_energy_eV_per_atom": -1.928, "band_gap_eV": 2.21, "least_direct_gap_eV": 3.16, "magnetic_order": "none"}, "structure": {"cell": {"a": 3.873, "c": 19.765}, "sites": [["Na", "3a", 0, 0, 0], ["Lu", "3b", 0, 0, 0.5], ["S", "6c", 0, 0, 0.2419]], "relaxed_in": "optB86b-vdW", "starting_structure": "a measured one from the Crystallography Open Database", "before_relaxation": {"space_group": "R-3m", "cell": {"a": 3.891, "c": 19.85}, "sites": [["Na", "3a", 0, 0, 0], ["Lu", "3b", 0, 0, 0.5], ["S", "6c", 0, 0, 0.2415]]}}, "measured": ["Measured at 300 K: a = 3.891 Å and c = 19.850 Å (Fábry et al., Acta Crystallographica C, 2014; COD 2019541). The relaxed volume is 1.4% smaller. In the measured cell, the relaxed fractional coordinates put every atom within 0.01 Å of its measured place."], "notes_on_the_results": {"notes": ["Relaxed NaLuS₂: space group R-3m, 4 atoms in the primitive cell, 21.39 Å³ per atom, 5.09 g/cm³", "Neighbours: Na has 6 S at 2.87 Å [NaS₆ octahedron, angles 85 to 95°]. Lu has 6 S at 2.69 Å [LuS₆ octahedron]. S has 3 Lu at 2.69 Å and 3 Na at 2.87 Å. The shortest Na–Na distance is 3.87 Å, Lu–Lu 3.87 Å and Na–Lu 3.98 Å.", "Formation energy: −1.928 eV per atom, from bcc Na (space group Im-3m), hcp Lu (space group P6_3/mmc) and orthorhombic S₈ (space group Fddd).", "Magnetism: no moments survive from a start with parallel spins.", "Band gap (optB86b-vdW): 2.21 eV, indirect, from Γ to the zone-boundary point k = (0, 0.5, 1). The least direct gap is 3.16 eV, at the zone-boundary point k = (0, 0.5, 1). Here k is in the reciprocal axes of the conventional cell."]}, "run_times": {"this_calculation": ["VASP, optB86b-vdW single point, 2 runs (4 atoms): 22 s (64 k-points, spin-polarised, light settings) and 33 s (256 k-points) on 16 vCPUs.", "The learned potential PET-OMat, finite-difference Hessian to precondition DFT's relaxation (4 atoms): 11 s on 4 vCPUs (Intel Xeon).", "VASP, optB86b-vdW relaxation (4 atoms, 64 k-points, 3 steps): 44 s on 16 vCPUs (AMD EPYC).", "VASP, optB86b-vdW single point with band energies (4 atoms, 108 k-points, bands at 96 k-points): 33 s on 16 vCPUs (AMD EPYC).", "Together these used 36 vCPU-minutes."]}}